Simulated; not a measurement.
{"formula": "CaSbF5", "space_group": "C2/c", "property": "Bader charges", "method": {"name": "r²SCAN, with Bader's analysis of the density", "program": "our DFT code", "known_error": "In our tests on over 100 crystals, our DFT code's and VASP's mean charges of an element differed by 0.01 e in the median, and by about 0.3 e at most, in perchlorates, where our DFT code's match a calculation with all the electrons."}, "notes": ["A Bader charge is not an oxidation state: in a salt it's usually smaller, and in an alloy it also counts how the atoms share the space.", "Our own script averages the atoms' charges, and gives any maximum of the density on a bond between two like atoms of a non-metal or metalloid to those atoms.", "The values leave out spin–orbit coupling.", "The remaining notes are on the crystal's structure and ground state.", "The gap of a halide in r²SCAN is typically 25 to 35% too narrow, by our tests."], "values": {"mean_charges_e": {"Ca": 1.71, "Sb": 2.29, "F": -0.8}, "mean_basin_volumes_Å3": {"Ca": 12.2, "Sb": 16.3, "F": 18.0}}, "structure": {"cell": {"a": 9.559, "b": 7.002, "c": 8.188, "beta": 114.83}, "sites": [["Ca", "4e", 0, 0.4687, 0.25], ["Sb", "4a", 0, 0, 0], ["F", "4e", 0, 0.1317, 0.25], ["F", "8f", 0.0108, 0.3111, 0.9615], ["F", "8f", 0.2454, 0.0269, 0.6304]], "relaxed_in": "r²SCAN", "starting_structure": "a calculated one from the Materials Project"}, "ground_state": {"method": "r²SCAN", "program": "our DFT code", "energy_above_hull_meV_per_atom": 164, "magnetic_order": "none"}, "notes_on_the_results": {"notes": ["The basins leave out 5% of the cell, where the density is under 0.001 electrons per bohr³.", "The remaining notes are on the crystal's structure and ground state.", "Another structure of this formula, one from the Materials Project in space group Cmcm, lies 153 meV per atom below the crystal."]}, "run_times": {"this_property": ["Our DFT code, r²SCAN single point with Bader charges (14 atoms, 180 k-points): 9 s on 16 vCPUs (Intel Xeon)."]}}